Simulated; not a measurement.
{"material": "Ia-3 AgSbF₆(100) on R-3m AgInO₂(01-12)", "family": "junctions of semiconductors and insulators", "design": {"substrate": "AgInO2", "film": "AgSbF6", "fit": 1}, "method": "One abrupt interface between two stoichiometric slabs in vacuum, at 0 K, with the film strained to the substrate. Indices are on the axes of each space group's standard setting. Each crystal was relaxed beforehand in r²SCAN+rVV10 in VASP. The learned potential PET-MAD ranked its faces and endings, and with D3 chose the arrangement, and but for magnetic metals and some other magnets set the film's thinning and inner displacements and each slab's far face, which DFT holds as they are. r²SCAN+rVV10 in our DFT code (PAW, 480 eV, dipole correction) relaxed up to 6 Å on each side of the interface, and the same atoms of each slab alone, for up to three pairs of endings. The values are those of the pair with the highest work of separation less the cost of its two cuts, which is the potential's less what the bare slabs gain in DFT. Band edges are those of the unstrained bulk crystals in HSE06, plus any spin–orbit shift from r²SCAN in VASP, lined up by the atoms' potentials in each slab's middle, and followed to the interface along any field there.", "check_against_measurements": {"summary": "The valence offsets were compared with published measurements on 103 pairs, whatever face was measured, and the conduction offsets on 40, many of them derived from measured gaps. They were 0.91 and 0.93 eV off (root mean square). Half of the valence offsets were within 0.38 eV, but 19 missed by over 1 eV, and the worst by 3.9 eV. Sorted afterwards, those with a face that is said to be made neutral by a partly filled plane, or with a warning of a field, did no better than predicting no change, and those with a gap of over 6 eV were about 1.2 eV off. The work and the dipole are unchecked. About a fifth of the library was added after this comparison: most of its magnets, ordered alloys and semimetals, every crystal of over 24 atoms, and those with Pr, Nd or a noble gas.", "properties": {"valence offset": {"bar": "missed, with a mean error in a change of 0.92 eV, against a bar of 0.35 and 1.76 for predicting no change", "least_change_taken_as_resolved": "0.95 eV"}, "conduction offset": {"bar": "missed, with a mean error in a change of 0.70 eV, against a bar of 0.35 and 1.42 for predicting no change", "least_change_taken_as_resolved": "0.95 eV"}}}, "known_limit": "Our DFT code often warns that a k-mesh, which is shifted off Γ, lacks the crystal's symmetry. For 107 bulk crystals with that warning, the HSE06 gaps were within 0.1 eV of VASP's. Its effect on the slabs is untested.", "warnings": ["Only those faces of AgSbF₆ that have small cells were tried, so it may have one of lower energy.", "Nothing tests how far the two crystals would react in time, or whether this interface could be grown. Other faces, endings or oxygen contents can give very different values."], "caution": "Some of these results are doubtful; see the notes after them.", "substrate": {"formula": "AgInO2", "space_group": "R-3m", "lattice_lengths_A": [3.275, 3.275, 18.912], "face": "(01-12)", "cells_in_the_ending": 1, "outer_planes_before_relaxing": "O, AgIn at 0.6 Å, O at 1.2 Å, O at 2.7 Å", "on_the_relaxed_bare_face": "each element's outermost atom lies at a depth of 0.0 Å for O, 0.6 Å for In and 0.7 Å for Ag", "hse06_gap_eV": 1.62, "r2scan_rvv10_gap_without_spin_orbit_coupling_eV": 0.7, "spin_orbit_coupling_included": true, "bare_ionisation_energy_eV": 6.28, "bare_electron_affinity_eV": 4.67}, "film": {"formula": "AgSbF6", "space_group": "Ia-3", "lattice_lengths_A": [9.587, 9.587, 9.587], "face": "(100)", "cells_in_the_ending": 1, "outer_planes_before_relaxing": "Ag₂, F₄ at 1.0 Å, F₄ at 1.3 Å, F₄ at 1.8 Å (the cut goes through a plane of Ag₄, and leaves it partly filled, with Ag₂)", "on_the_relaxed_bare_face": "each element's outermost atom lies at a depth of 0.0 Å for Ag, 0.3 Å for F and 1.8 Å for Sb", "note": "The lattice lengths are the unstrained crystal's, and the bare levels the strained film's.", "hse06_gap_eV": 3.34, "r2scan_rvv10_gap_without_spin_orbit_coupling_eV": 2.0, "spin_orbit_coupling_included": true, "bare_ionisation_energy_eV": 7.78, "bare_electron_affinity_eV": 4.45}, "fit": "1 cell of AgSbF₆(100) on 4 of AgInO₂(01-12), with [001] along [4-1-3-1], in 86.2 Å² and 272 atoms; the film is strained by −2.9% and −3.4% in the plane and +3.2% along its normal", "values": {"valence_offset_eV": -1.57, "conduction_offset_eV": 0.15, "work_of_separation_J_per_m2": 0.73, "shortest_distance_across_A": 2.35, "interface_dipole_eV": -0.07, "alignment": "between types I and II, as the two conduction edges are nearly level"}, "standard_errors": {}, "definitions": {"valence_offset_eV": "The film's valence edge less the substrate's.", "conduction_offset_eV": "The film's conduction edge less the substrate's.", "work_of_separation_J_per_m2": "The energy to part the interface into two relaxed slabs, with the film still strained.", "shortest_distance_across_A": "The shortest distance between an atom of the substrate and one of the film.", "interface_dipole_eV": "How far joining raises the film's levels against the substrate's, from where a common vacuum level puts them."}, "search": ["the learned potential PET-MAD, with D3's dispersion, relaxed 32 placings, and has a work of separation of 0.75 J/m² for this one", "AgInO₂ ends, before relaxing and in one cell of its face, in O, AgIn at 0.6 Å, O at 1.2 Å, O at 2.7 Å", "AgSbF₆ ends, before relaxing and in one cell of its face, in Ag₂, F₄ at 1.0 Å, F₄ at 1.3 Å, F₄ at 1.8 Å (the cut goes through a plane of Ag₄, and leaves it partly filled, with Ag₂)"], "other_endings": [], "bonding": "shortest distance across 2.35 Å (Ag–O, the film's atom first); contacts within 1.17 times their covalent radii and 0.7 Å of both atoms' shortest: Ag–O 1.2 per nm² at 2.35 Å, Ag–Ag 4.6 per nm² at 2.67–2.78 Å", "structure": {"cell_A": [[6.551, 6.582, 0.0], [-6.551, 6.582, 0.0], [0.0, 0.0, 57.6]], "symbols": "O Ag In O O Ag In O O Ag In O O Ag In O O Ag In O O Ag In O O Ag In O O Ag In O O Ag In O O Ag In O O Ag In O O Ag In O O Ag In O O Ag In O O Ag In O O Ag In O O Ag In O O Ag In O O Ag In O O Ag In O O Ag In O O Ag In O O Ag In O O Ag In O O Ag In O O Ag In O O Ag In O O Ag In O O Ag In O O Ag In O O Ag In O O Ag In O O Ag In O O Ag In O O Ag In O O Ag In O Ag Ag F F F F F F F F F F F F Sb Sb Sb Sb F F F F F F F F F F F F Ag Ag Ag Ag F F F F F F F F F F F F Sb Sb Sb Sb F F F F F F F F F F F F Ag Ag Ag Ag F F F F F F F F F F F F Sb Sb Sb Sb F F F F F F F F F F F F Ag Ag Ag Ag F F F F F F F F F F F F Sb Sb Sb Sb F F F F F F F F F F F F Ag Ag", "substrate_atoms": 144, "positions_from_the_learned_potential_A": [[-3.28, 8.63, 7.29], [-3.27, 6.66, 7.98], [-1.64, 9.75, 7.92], [3.28, 4.59, 8.39], [-1.64, 9.46, 10.06], [-1.64, 7.47, 10.64], [3.28, 4.2, 10.56], [4.91, 5.47, 11.17], [3.28, 3.68, 12.69], [-3.28, 8.27, 13.28], [4.91, 4.98, 13.28], [3.28, 6.29, 13.88], [-1.64, 11.08, 15.4], [-1.64, 9.09, 16.0], [3.28, 5.8, 16.0], [-1.64, 7.1, 16.6], [3.28, 5.31, 18.12], [3.28, 3.32, 18.72], [-1.64, 6.61, 18.72], [-3.28, 7.92, 19.31], [4.91, 6.12, 20.84], [-1.64, 10.72, 21.44], [-3.28, 7.43, 21.44], [-1.64, 8.73, 22.03], [-3.28, 6.94, 23.56], [3.28, 4.95, 24.15], [-1.64, 8.24, 24.15], [-3.28, 9.55, 24.75], [-1.63, 7.74, 26.26], [4.94, 5.76, 26.8], [-3.27, 9.04, 26.87], [-1.64, 10.34, 27.37], [-3.24, 8.59, 29.03], [-3.39, 6.52, 29.28], [-1.62, 10.07, 29.52], [3.22, 4.6, 29.94], [-0.0, 2.05, 7.29], [0.0, 0.08, 7.98], [1.64, 3.17, 7.92], [-0.0, 4.59, 8.39], [1.64, 2.88, 10.06], [-4.91, 7.47, 10.64], [0.0, 4.2, 10.56], [1.64, 5.47, 11.17], [0.0, 3.68, 12.69], [0.0, 1.69, 13.28], [1.64, 4.98, 13.28], [-0.0, 6.29, 13.88], [1.64, 4.49, 15.4], [1.64, 2.51, 16.0], [0.0, 5.8, 16.0], [-4.91, 7.1, 16.6], [0.0, 5.31, 18.12], [-0.0, 3.32, 18.72], [-4.91, 6.61, 18.72], [0.0, 1.33, 19.31], [1.64, 6.12, 20.84], [1.64, 4.14, 21.44], [0.0, 0.85, 21.44], [1.64, 2.15, 22.03], [0.0, 0.36, 23.56], [-0.0, 4.95, 24.15], [1.64, 1.66, 24.15], [0.0, 2.96, 24.75], [-4.92, 7.74, 26.26], [1.66, 5.73, 26.8], [-0.01, 2.46, 26.88], [1.64, 3.73, 27.4], [-0.05, 2.03, 29.04], [-6.54, 6.59, 29.46], [1.63, 3.29, 29.55], [0.05, 4.6, 30.05], [-0.0, 8.63, 7.29], [0.0, 6.66, 7.98], [1.64, 9.75, 7.92], [-0.0, 11.18, 8.39], [1.64, 9.46, 10.06], [1.64, 7.47, 10.64], [0.0, 10.78, 10.56], [-4.91, 5.47, 11.17], [-0.0, 10.26, 12.69], [-0.0, 8.27, 13.28], [-4.91, 4.98, 13.28], [-0.0, 12.87, 13.88], [1.64, 11.08, 15.4], [1.64, 9.09, 16.0], [-0.0, 12.38, 16.0], [1.64, 7.1, 16.6], [-0.0, 11.89, 18.12], [-0.0, 9.9, 18.72], [1.64, 6.61, 18.72], [0.0, 7.92, 19.31], [-4.91, 6.12, 20.84], [1.64, 10.72, 21.44], [-0.0, 7.43, 21.44], [1.64, 8.73, 22.03], [-0.0, 6.94, 23.56], [-0.0, 11.53, 24.15], [1.64, 8.24, 24.15], [-0.0, 9.55, 24.75], [1.64, 7.74, 26.26], [-4.95, 5.74, 26.82], [0.01, 9.04, 26.88], [1.63, 10.33, 27.39], [-0.01, 8.6, 29.03], [0.06, 6.52, 29.25], [1.66, 9.98, 29.58], [0.04, 11.2, 29.95], [3.27, 8.63, 7.29], [3.28, 6.66, 7.98], [-1.64, 3.17, 7.92], [-3.28, 4.59, 8.39], [-1.64, 2.88, 10.06], [4.92, 7.47, 10.64], [-3.28, 4.2, 10.56], [-1.64, 5.47, 11.17], [-3.28, 3.68, 12.69], [3.28, 8.27, 13.28], [-1.64, 4.98, 13.28], [-3.28, 6.29, 13.88], [-1.64, 4.49, 15.4], [-1.64, 2.51, 16.0], [-3.28, 5.8, 16.0], [4.91, 7.1, 16.6], [-3.28, 5.31, 18.12], [-3.28, 3.32, 18.72], [4.91, 6.61, 18.72], [3.28, 7.92, 19.31], [-1.64, 6.12, 20.84], [-1.64, 4.14, 21.44], [3.28, 7.43, 21.44], [-1.64, 2.15, 22.03], [3.28, 6.94, 23.56], [-3.28, 4.95, 24.15], [-1.64, 1.66, 24.15], [3.28, 9.55, 24.75], [4.91, 7.76, 26.26], [-1.63, 5.74, 26.8], [3.28, 9.07, 26.88], [-1.62, 3.77, 27.42], [3.3, 8.63, 29.01], [3.39, 6.57, 29.25], [-1.64, 3.43, 29.6], [-3.26, 4.62, 30.02], [-3.77, 4.99, 50.27], [-0.42, 0.71, 50.31], [-4.68, 7.33, 50.05], [2.44, 6.67, 49.89], [0.49, 11.5, 50.1], [0.02, 5.62, 49.96], [-2.22, 7.07, 49.59], [0.31, 2.98, 49.64], [2.16, 9.29, 49.6], [4.59, 5.21, 49.6], [-3.41, 9.55, 49.17], [-0.76, 9.29, 49.22], [-2.03, 4.11, 49.22], [4.49, 8.15, 49.09], [-3.57, 7.82, 48.5], [-0.59, 11.02, 48.54], [-0.27, 4.44, 48.55], [2.71, 7.86, 48.48], [-3.91, 6.05, 47.86], [-0.21, 12.79, 47.9], [1.44, 4.73, 47.8], [0.98, 7.58, 47.75], [1.48, 1.78, 47.46], [-1.04, 5.78, 47.43], [3.45, 6.52, 47.33], [0.91, 10.48, 47.51], [-2.46, 8.16, 47.01], [3.12, 9.07, 47.06], [-1.69, 10.71, 47.03], [-0.69, 3.24, 47.12], [2.85, 4.71, 45.87], [-0.48, 7.48, 45.85], [-3.93, 4.5, 45.92], [-0.4, 1.2, 46.01], [1.67, 7.42, 44.94], [-4.08, 6.64, 44.94], [0.71, 4.87, 44.95], [-0.08, 12.23, 44.95], [4.23, 7.17, 44.59], [0.2, 9.66, 44.58], [2.2, 2.62, 44.58], [-1.86, 5.13, 44.59], [3.08, 9.57, 44.1], [-0.7, 2.73, 44.1], [-2.22, 10.81, 44.1], [-1.94, 8.06, 44.09], [2.82, 7.79, 43.48], [-0.45, 4.5, 43.49], [-0.44, 11.08, 43.49], [-3.72, 7.79, 43.48], [2.57, 6.01, 42.87], [-0.19, 6.28, 42.87], [1.33, 11.35, 42.86], [-5.49, 7.51, 42.86], [1.41, 8.42, 42.38], [5.48, 5.91, 42.39], [-3.09, 6.38, 42.38], [0.96, 3.87, 42.38], [3.98, 8.16, 42.02], [-3.36, 8.93, 42.0], [-1.6, 4.14, 42.02], [-0.8, 9.93, 42.02], [-3.72, 4.5, 41.01], [-0.45, 1.2, 41.01], [2.82, 4.5, 41.0], [-0.45, 7.79, 41.01], [-4.88, 7.42, 39.99], [2.47, 6.64, 39.99], [0.71, 11.45, 40.0], [-0.08, 5.65, 40.0], [-2.32, 7.17, 39.64], [0.2, 3.08, 39.63], [2.2, 9.2, 39.63], [4.69, 5.13, 39.64], [-3.47, 9.57, 39.15], [-0.7, 9.31, 39.15], [-2.22, 4.23, 39.15], [4.61, 8.06, 39.14], [-3.73, 7.79, 38.53], [-0.45, 11.09, 38.54], [-0.44, 4.5, 38.54], [2.83, 7.79, 38.53], [-3.98, 6.01, 37.92], [-0.19, 12.86, 37.93], [1.33, 4.77, 37.91], [1.06, 7.51, 37.91], [1.41, 1.84, 37.43], [-1.07, 5.91, 37.44], [3.46, 6.38, 37.43], [0.96, 10.45, 37.43], [-2.57, 8.16, 37.07], [3.19, 8.93, 37.05], [-1.6, 10.72, 37.08], [-0.8, 3.35, 37.07], [2.74, 4.31, 35.99], [-0.31, 8.38, 36.21], [-3.31, 4.65, 36.13], [-0.61, 1.15, 36.02], [1.47, 8.85, 34.52], [-4.71, 6.58, 34.63], [0.82, 5.98, 35.23], [5.04, 5.79, 34.73], [4.13, 8.54, 34.62], [-1.34, 9.72, 34.51], [1.66, 2.6, 34.55], [-1.77, 6.67, 34.95], [-3.6, 4.21, 33.67], [-1.16, 4.12, 34.79], [3.24, 4.42, 33.36], [-2.96, 8.03, 33.07], [2.89, 8.96, 33.26], [-0.53, 5.66, 33.93], [-1.43, 11.16, 33.26], [-4.84, 7.83, 33.21], [2.76, 7.09, 33.0], [0.01, 7.21, 32.94], [0.44, 11.22, 33.19], [-0.16, 1.2, 33.27], [1.66, 9.15, 31.77], [4.93, 5.9, 31.92], [-4.75, 6.53, 31.84], [0.69, 4.58, 32.99], [-2.29, 2.53, 31.93], [1.61, 2.51, 31.72], [-1.75, 5.43, 32.49], [-1.44, 9.79, 31.85], [1.83, 5.8, 31.37], [-1.69, 7.39, 31.16]], "relaxed_positions_A": [[-3.28, 8.63, 7.29], [-3.27, 6.66, 7.98], [-1.64, 9.75, 7.92], [3.28, 4.59, 8.39], [-1.64, 9.46, 10.06], [-1.64, 7.47, 10.64], [3.28, 4.2, 10.56], [4.91, 5.47, 11.17], [3.28, 3.68, 12.69], [-3.28, 8.27, 13.28], [4.91, 4.98, 13.28], [3.28, 6.29, 13.88], [-1.64, 11.08, 15.4], [-1.64, 9.09, 16.0], [3.28, 5.8, 16.0], [-1.64, 7.1, 16.6], [3.28, 5.31, 18.12], [3.28, 3.32, 18.72], [-1.64, 6.61, 18.72], [-3.28, 7.92, 19.31], [4.91, 6.12, 20.84], [-1.64, 10.72, 21.44], [-3.28, 7.43, 21.44], [-1.64, 8.73, 22.03], [-3.28, 6.94, 23.56], [3.28, 4.95, 24.15], [-1.64, 8.24, 24.15], [-3.28, 9.55, 24.75], [-1.63, 7.75, 26.27], [4.93, 5.76, 26.78], [-3.27, 9.04, 26.86], [-1.64, 10.35, 27.38], [-3.24, 8.61, 29.04], [-3.38, 6.53, 29.32], [-1.61, 10.09, 29.51], [3.23, 4.61, 30.01], [-0.0, 2.05, 7.29], [0.0, 0.08, 7.98], [1.64, 3.17, 7.92], [0.0, 4.59, 8.39], [1.64, 2.88, 10.06], [-4.91, 7.47, 10.64], [0.0, 4.2, 10.56], [1.64, 5.47, 11.17], [0.0, 3.68, 12.69], [0.0, 1.69, 13.28], [1.64, 4.98, 13.28], [0.0, 6.29, 13.88], [1.64, 4.49, 15.4], [1.64, 2.51, 16.0], [0.0, 5.8, 16.0], [-4.91, 7.1, 16.6], [0.0, 5.31, 18.12], [0.0, 3.32, 18.72], [-4.91, 6.61, 18.72], [0.0, 1.33, 19.31], [1.64, 6.12, 20.84], [1.64, 4.14, 21.44], [0.0, 0.85, 21.44], [1.64, 2.15, 22.03], [0.0, 0.36, 23.56], [0.0, 4.95, 24.15], [1.64, 1.66, 24.15], [0.0, 2.96, 24.75], [-4.92, 7.75, 26.28], [1.66, 5.73, 26.8], [-0.01, 2.47, 26.88], [1.65, 3.75, 27.41], [-0.04, 2.06, 29.05], [-6.54, 6.6, 29.45], [1.64, 3.32, 29.55], [0.06, 4.62, 30.06], [-0.0, 8.63, 7.29], [0.0, 6.66, 7.98], [1.64, 9.75, 7.92], [0.0, 11.18, 8.39], [1.64, 9.46, 10.06], [1.64, 7.47, 10.64], [0.0, 10.78, 10.56], [-4.91, 5.47, 11.17], [0.0, 10.26, 12.69], [0.0, 8.27, 13.28], [-4.91, 4.98, 13.28], [0.0, 12.87, 13.88], [1.64, 11.08, 15.4], [1.64, 9.09, 16.0], [0.0, 12.38, 16.0], [1.64, 7.1, 16.6], [0.0, 11.89, 18.12], [0.0, 9.9, 18.72], [1.64, 6.61, 18.72], [0.0, 7.92, 19.31], [-4.91, 6.12, 20.84], [1.64, 10.72, 21.44], [0.0, 7.43, 21.44], [1.64, 8.73, 22.03], [0.0, 6.94, 23.56], [0.0, 11.53, 24.15], [1.64, 8.24, 24.15], [0.0, 9.55, 24.75], [1.65, 7.74, 26.27], [-4.94, 5.75, 26.81], [0.01, 9.05, 26.87], [1.64, 10.34, 27.41], [-0.01, 8.62, 29.03], [0.05, 6.54, 29.25], [1.66, 10.0, 29.58], [0.04, 11.21, 29.99], [3.27, 8.63, 7.29], [3.28, 6.66, 7.98], [-1.64, 3.17, 7.92], [-3.28, 4.59, 8.39], [-1.64, 2.88, 10.06], [4.92, 7.47, 10.64], [-3.28, 4.2, 10.56], [-1.64, 5.47, 11.17], [-3.28, 3.68, 12.69], [3.28, 8.27, 13.28], [-1.64, 4.98, 13.28], [-3.28, 6.29, 13.88], [-1.64, 4.49, 15.4], [-1.64, 2.51, 16.0], [-3.28, 5.8, 16.0], [4.91, 7.1, 16.6], [-3.28, 5.31, 18.12], [-3.28, 3.32, 18.72], [4.91, 6.61, 18.72], [3.28, 7.92, 19.31], [-1.64, 6.12, 20.84], [-1.64, 4.14, 21.44], [3.28, 7.43, 21.44], [-1.64, 2.15, 22.03], [3.28, 6.94, 23.56], [-3.28, 4.95, 24.15], [-1.64, 1.66, 24.15], [3.28, 9.55, 24.75], [4.91, 7.76, 26.27], [-1.64, 5.75, 26.79], [3.28, 9.07, 26.88], [-1.62, 3.78, 27.42], [3.3, 8.64, 29.02], [3.4, 6.58, 29.28], [-1.64, 3.45, 29.59], [-3.27, 4.62, 30.06], [-3.82, 5.02, 50.28], [-0.47, 0.74, 50.32], [-4.73, 7.36, 50.05], [2.39, 6.7, 49.9], [0.44, 11.52, 50.11], [-0.03, 5.65, 49.97], [-2.27, 7.1, 49.59], [0.26, 3.01, 49.65], [2.11, 9.32, 49.61], [4.54, 5.23, 49.61], [-3.46, 9.58, 49.18], [-0.81, 9.32, 49.23], [-2.08, 4.14, 49.23], [4.45, 8.18, 49.1], [-3.62, 7.85, 48.51], [-0.64, 11.05, 48.55], [-0.32, 4.47, 48.56], [2.66, 7.89, 48.49], [-3.96, 6.08, 47.87], [-0.26, 12.82, 47.91], [1.39, 4.76, 47.81], [0.94, 7.61, 47.76], [1.43, 1.81, 47.47], [-1.09, 5.8, 47.43], [3.4, 6.55, 47.34], [0.86, 10.51, 47.52], [-2.5, 8.19, 47.02], [3.07, 9.1, 47.07], [-1.74, 10.74, 47.04], [-0.74, 3.27, 47.13], [2.81, 4.73, 45.88], [-0.53, 7.51, 45.86], [-3.98, 4.53, 45.93], [-0.45, 1.23, 46.02], [1.62, 7.45, 44.95], [-4.13, 6.67, 44.95], [0.66, 4.9, 44.96], [-0.13, 12.26, 44.96], [4.18, 7.2, 44.6], [0.15, 9.69, 44.59], [2.15, 2.65, 44.59], [-1.91, 5.16, 44.6], [3.03, 9.59, 44.11], [-0.75, 2.76, 44.11], [-2.26, 10.84, 44.11], [-1.99, 8.09, 44.1], [2.77, 7.82, 43.49], [-0.5, 4.53, 43.5], [-0.49, 11.11, 43.5], [-3.77, 7.82, 43.49], [2.52, 6.04, 42.88], [-0.24, 6.31, 42.88], [1.28, 11.38, 42.87], [-5.54, 7.54, 42.86], [1.36, 8.45, 42.39], [5.43, 5.94, 42.4], [-3.14, 6.41, 42.39], [0.91, 3.9, 42.39], [3.93, 8.19, 42.03], [-3.41, 8.96, 42.01], [-1.65, 4.17, 42.03], [-0.85, 9.96, 42.03], [-3.77, 4.53, 41.02], [-0.5, 1.23, 41.02], [2.77, 4.52, 41.01], [-0.5, 7.82, 41.02], [-4.93, 7.45, 40.0], [2.42, 6.67, 40.0], [0.66, 11.48, 40.01], [-0.13, 5.68, 40.01], [-2.37, 7.2, 39.65], [0.15, 3.11, 39.64], [2.15, 9.23, 39.64], [4.64, 5.16, 39.65], [-3.52, 9.59, 39.16], [-0.75, 9.34, 39.16], [-2.26, 4.26, 39.16], [4.56, 8.09, 39.15], [-3.78, 7.82, 38.54], [-0.5, 11.11, 38.55], [-0.49, 4.52, 38.55], [2.78, 7.82, 38.54], [-4.03, 6.04, 37.93], [-0.24, 12.89, 37.93], [1.28, 4.8, 37.92], [1.01, 7.54, 37.92], [1.36, 1.87, 37.44], [-1.12, 5.94, 37.45], [3.42, 6.41, 37.44], [0.91, 10.48, 37.44], [-2.62, 8.19, 37.08], [3.14, 8.96, 37.06], [-1.65, 10.75, 37.09], [-0.85, 3.37, 37.08], [2.73, 4.44, 35.93], [-0.36, 8.38, 36.19], [-3.39, 4.68, 36.09], [-0.61, 1.18, 35.98], [1.44, 8.87, 34.56], [-4.66, 6.63, 34.73], [0.76, 5.96, 35.26], [4.89, 5.79, 34.77], [4.07, 8.54, 34.67], [-1.47, 9.74, 34.56], [1.72, 2.64, 34.59], [-1.81, 6.63, 34.98], [-3.63, 4.2, 33.69], [-1.19, 4.09, 34.78], [3.19, 4.43, 33.3], [-2.96, 8.03, 33.08], [2.85, 8.95, 33.29], [-0.58, 5.65, 33.94], [-1.47, 11.17, 33.3], [-4.83, 7.84, 33.27], [2.72, 7.08, 33.04], [-0.02, 7.24, 33.04], [0.38, 11.24, 33.38], [-0.15, 1.21, 33.44], [1.63, 9.16, 31.81], [4.97, 5.95, 32.01], [-4.79, 6.49, 31.97], [0.66, 4.59, 33.01], [-2.31, 2.51, 32.0], [1.57, 2.48, 31.78], [-1.79, 5.45, 32.5], [-1.4, 9.81, 31.9], [1.76, 5.88, 31.34], [-1.65, 7.44, 31.14]], "largest_force_eV_per_A": 0.073}, "notes_on_the_results": {"warnings": ["AgSbF₆'s bare levels, and so the dipole, are those of its partly filled plane, and may be far from a real surface's. So may the line-up, where the crystals hardly bond.", "The joined cell has rearranged, moving an atom of F in AgSbF₆ by 1.7 Å, and another search could end elsewhere.", "AgSbF₆ relaxed to a volume 6% under that of the measured structure from which it started."]}, "run_times": ["structure search with the learned potential PET-MAD and D3 (272 atoms): 1,060 s on 16 vCPUs (AMD EPYC).", "r²SCAN+rVV10 potentials and edges of a bulk crystal in our DFT code, 2 runs (4 to 32 atoms): 7 to 9 s each on 16 vCPUs (AMD EPYC, Intel Xeon).", "HSE06 band edges of a bulk crystal in our DFT code (4 atoms): 6 s on 16 vCPUs (AMD EPYC).", "HSE06 band edges of a bulk crystal in our DFT code (32 atoms): 10 s on 60 vCPUs (AMD EPYC).", "r²SCAN+rVV10 relaxation of a slab in our DFT code, 3 runs (128 to 272 atoms): 147 to 1,895 s each on 16 vCPUs (AMD EPYC).", "r²SCAN+rVV10 single point of a slab in our DFT code, 3 runs (128 to 272 atoms): 40 to 328 s each on 16 vCPUs (AMD EPYC, Intel Xeon)."]}